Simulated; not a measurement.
{"formula": "Zr3Fe2Co", "space_group": "Cmmm", "property": "electric field gradients and quadrupole couplings", "method": {"name": "r²SCAN", "program": "dft", "known_error": "In our tests on 74 crystals, none a known magnet or with a U, 83 quadrupole couplings lay typically 10% from the measured ones, but small ones can be far off, and in four salts with nearly degenerate d orbitals Fe's Mössbauer splittings were mostly 1.6 to 3 times too large."}, "notes": ["The gradients are for atoms at rest. Vzz is the tensor's principal value of largest size. A coupling is the size of eQVzz/h, for the isotope's tabulated quadrupole moment Q (Stone, IAEA, INDC(NDS)-0833, 2021). A site's number counts its element's sites in the structure's order.", "The gradients are those of the magnetic state, whose order, uneven filling of the orbitals or slight distortion can give a site a gradient or an asymmetry that the structure's symmetry forbids. Where it makes a site's atoms differ, the largest is given. An NQR line leaves out the hyperfine field of that order, which would split it.", "The remaining notes are on the crystal's structure and ground state.", "r²SCAN puts the magnetic metals Cr, Fe and Co too low in energy beside many of their compounds, so one that has been made can seem unstable, most of all where that element is among its competing phases.", "r²SCAN can give a metal moments that are too large, or that the real one lacks, and can choose the wrong order."], "caution": "Some of these results are doubtful; see the notes after them.", "values": {"sites": {"Zr1": {"Vzz_1e21_V_per_m2": 1.19, "asymmetry": 0.54, "isotope": "91Zr", "quadrupole_coupling_size_MHz": 5.07, "highest_NQR_line_MHz": 1.45}, "Zr2": {"Vzz_1e21_V_per_m2": -0.65, "asymmetry": 0.52, "isotope": "91Zr", "quadrupole_coupling_size_MHz": 2.78, "highest_NQR_line_MHz": 0.797}, "Fe": {"Vzz_1e21_V_per_m2": null}, "Co": {"Vzz_1e21_V_per_m2": 0.83, "asymmetry": 0.05, "Vzz_axis": "along c", "isotope": "59Co", "quadrupole_coupling_size_MHz": 8.4, "highest_NQR_line_MHz": 1.8}}}, "structure": {"cell": {"a": 4.528, "b": 13.582, "c": 3.197}, "sites": [["Zr", "2a", 0, 0, 0], ["Zr", "4i", 0, 0.3321, 0], ["Fe", "4j", 0, 0.1657, 0.5], ["Co", "2c", 0.5, 0, 0.5]], "relaxed_in": "r²SCAN", "starting_structure": "a calculated one from the Alexandria database"}, "ground_state": {"method": "r²SCAN", "program": "dft", "energy_above_hull_meV_per_atom": 78, "magnetic_order": "ferromagnetic"}, "notes_on_the_results": {"notes": ["In 10²¹ V/m², Vzz comes out as −0.14 (asymmetry 0.40) at Fe. That isn't given as a value, since it changes much with the k-points.", "By Löwdin's projections, Co's d orbitals hold 7.79 electrons, and dxy + dx²−y² − (dxz + dyz)/2 − dz² is +0.02, with z along the axis of Vzz. These counts move charge from anions to cations, so they compare only between sites with like neighbours, and to about 0.03 electron. A positive imbalance makes Vzz more positive, but uneven p orbitals, which aren't counted, often outweigh it.", "At Zr1 and Zr2, a coarser mesh of k-points may change the gradient by up to a quarter, or by 0.04 × 10²¹ V/m² where it is small."]}, "run_times": {"this_property": ["r²SCAN single point with electric field gradients, 2 runs (6 atoms, spin-polarised): 73 s (1,920 k-points) and 1.9 min (3,888 k-points) on 16 vCPUs (Intel Xeon).", "r²SCAN single point (6 atoms, 960 k-points, spin-polarised): 3.1 min on 4 vCPUs (Intel Xeon).", "Together these used 62 vCPU-minutes."]}}